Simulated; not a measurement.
{"formula": "CaVP2O7", "space_group": "P2_1/c", "property": "altermagnetism and spin splitting", "method": {"name": "r²SCAN+U (U = 1 eV on V)", "program": "dft", "known_error": "Its classing of a given order agreed with a second analysis for all 137 antiferromagnets in our tests, so it is as sure as the calculated order and structure."}, "notes": ["These values belong to the calculated collinear order, which may well not be the real one, and another order would have others.", "The remaining notes are on the crystal's structure and ground state.", "In our tests on oxides, the gap in r²SCAN with a U missed measured ones by 0.5 eV on average, and was about as often too wide as too narrow.", "r²SCAN+U can choose the wrong magnetic order, or give one to a crystal that really has none."], "values": {"is_altermagnet": false, "largest_spin_moment_within_a_sphere_μB": 2.27, "best_other_order_less_best_altermagnet_meV_per_magnetic_atom": -4.4}, "structure": {"cell": {"a": 7.365, "b": 8.755, "c": 9.121, "beta": 116.64}, "sites": [["Ca", "4e", 0.2371, 0.0512, 0.3852], ["V", "4e", 0.2641, 0.0689, 0.8799], ["P", "4e", 0.0333, 0.7497, 0.9695], ["P", "4e", 0.4617, 0.732, 0.2692], ["O", "4e", 0.0219, 0.1069, 0.6381], ["O", "4e", 0.0552, 0.607, 0.3859], ["O", "4e", 0.1042, 0.2326, 0.9481], ["O", "4e", 0.2515, 0.6996, 0.1104], ["O", "4e", 0.3851, 0.2416, 0.2996], ["O", "4e", 0.4525, 0.6231, 0.8568], ["O", "4e", 0.4881, 0.589, 0.3731]], "relaxed_in": "r²SCAN+U (U = 1 eV on V)", "starting_structure": "a calculated one from the Materials Project"}, "ground_state": {"method": "r²SCAN+U", "program": "dft", "energy_above_hull_meV_per_atom": 22, "magnetic_order": "antiferromagnetic"}, "notes_on_the_results": {"notes": ["In the calculated order, spins are opposed in all of the V–V pairs at 3.39 Å. The real crystal's pattern can be another.", "It isn't an altermagnet, since an inversion takes one spin's atoms to the other's, which makes the two spins' bands the same at every k-point. Of the orders that were searched, the best altermagnet lies 4.4 meV per V higher. That compares the best order of each sort on the structure and k-points of the search's rougher runs, and so leaves out what each gains by relaxing.", "The remaining notes are on the crystal's structure and ground state.", "Another structure of this formula, one from the Materials Project in space group P-1, lies 22 meV per atom below the crystal."]}}